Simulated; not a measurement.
{"material": "amorphous Ga₀.₉La₀.₁O₁.₀₉N₀.₂₇ on 4H-SiC", "family": "amorphous insulators on GaN and silicon carbide", "design": {"channel": "4H-SiC", "host": "Ga", "guest": "La", "share": 0.1, "nitrogen": 0.2}, "what": "one periodic stack of amorphous Ga₀.₉La₀.₁O₁.₀₉N₀.₂₇ and 4H-SiC(0001), with two interfaces", "formula": "Ga45La5C120H24N16O63Si120", "method": "Quenched from the melt with the learned potential PET-MAD, and partly relaxed in r²SCAN with the channel's inner planes held. The barriers use this stack's line-up, HSE06 edges for the channel, and dielectric-dependent PBE0 edges for the vibrating glass. The channel is two mirrored halves, whose backs are capped with hydrogen and face each other across a gap.", "check_against_measurements": {"summary": "Barriers for holes were compared with 18 photoemission values from three groups, mostly of simple oxides on GaN. A change of insulator within one group's values was 0.63 eV off, against 1.03 eV for predicting no change, but among the metal oxides alone it was hardly better than predicting no change. Barriers for electrons failed the same check (1.6 eV off, no better than no change), and oxynitrides, the interface's own dipole and the other properties are unchecked.", "properties": {"barrier for holes": {"bar": "missed, with an error in a change of 0.63 eV, where 0.5 was allowed and predicting no change gives 1.03", "least_change_taken_as_resolved": "0.65 eV"}}, "failed": {"barrier for electrons": "an error in a change of 1.63 eV, against a bar of 0.50 and 1.60 for predicting no change"}}, "known_limit": "Against 12 measured cases on GaN and SiC, ten of this method's conduction edges were within about 0.8 eV, as often high as low. MgO's was about 3 eV too low, and that of an oxide of Al and Ti 1.5 eV too high. So a change in the barrier for electrons between insulators was no better than predicting none.", "caveats": ["By our own rule, a cell is partly crystallised if its cations' strongest Bragg peak is over half a perfect crystal's. Glassy ones have 0.15 to 0.4 of it, and some lie between.", "The hybrid's gaps of these glasses can miss those of real films by about 2 eV either way. Silica's is 9.9 eV against a measured 8.9 (Afanas'ev and Stesmans, 2000), and MgO's barriers on GaN are 2.3 eV for holes and 0.1 for electrons, against a measured 1.2 and 2.8 (Supardan and colleagues, 2019)."], "quench_ps": 13.8, "partly_crystallised": false, "strongest_bragg_peak_of_the_cations": 0.198, "barriers_ev": {"electrons": -0.626, "holes": 1.51}, "r2scan_gap_at_one_k_point_ev": 1.919, "largest_force_left_ev_angstrom": 0.084, "structure_from_learned_potential": {"lattice_angstrom": [[9.228, 5.328, 0.0], [-9.228, 5.328, 0.0], [0.0, 0.0, 45.049]], "sites_fractional": [["Si", 0.0012, 0.5006, 0.6099], ["Si", 0.1637, 0.8302, 0.6081], ["Si", 0.9988, 0.0003, 0.6096], ["Si", 0.1668, 0.3313, 0.6084], ["Si", 0.3364, 0.6672, 0.608], ["Si", 0.3335, 0.1663, 0.6074], ["Si", 0.497, 0.4934, 0.6107], ["Si", 0.665, 0.8314, 0.6091], ["Si", 0.4966, 0.9998, 0.6105], ["Si", 0.6653, 0.3304, 0.6073], ["Si", 0.8321, 0.666, 0.6074], ["Si", 0.8309, 0.164, 0.6084], ["C", 0.1666, 0.6641, 0.5945], ["C", 0.3318, 0.9991, 0.5947], ["C", 0.1667, 0.1651, 0.5944], ["C", 0.3342, 0.498, 0.5948], ["C", 0.5013, 0.8356, 0.5949], ["C", 0.4994, 0.3317, 0.5945], ["C", 0.6629, 0.6631, 0.5954], ["C", 0.8313, 0.998, 0.5949], ["C", 0.6649, 0.1643, 0.5946], ["C", 0.8335, 0.4989, 0.5947], ["C", 0.9976, 0.8326, 0.5942], ["C", 0.9989, 0.3325, 0.5954], ["Si", 0.1664, 0.6658, 0.5527], ["Si", 0.3332, 0.9998, 0.5527], ["Si", 0.1666, 0.1661, 0.5525], ["Si", 0.3339, 0.4997, 0.5529], ["Si", 0.5005, 0.8343, 0.5528], ["Si", 0.4997, 0.3333, 0.5524], ["Si", 0.6655, 0.666, 0.5529], ["Si", 0.8328, 0.9995, 0.5528], ["Si", 0.6661, 0.1656, 0.5526], ["Si", 0.8339, 0.5, 0.5525], ["Si", 0.9995, 0.8334, 0.5526], ["Si", 0.9998, 0.3336, 0.5529], ["C", 0.1667, 0.5, 0.5386], ["C", 0.3333, 0.8333, 0.5386], ["C", 0.1667, 1.0, 0.5386], ["C", 0.3333, 0.3333, 0.5386], ["C", 0.5, 0.6667, 0.5386], ["C", 0.5, 0.1667, 0.5386], ["C", 0.6667, 0.5, 0.5386], ["C", 0.8333, 0.8333, 0.5386], ["C", 0.6667, 1.0, 0.5386], ["C", 0.8333, 0.3333, 0.5386], ["C", 0.0, 0.6667, 0.5386], ["C", 0.0, 0.1667, 0.5386], ["Si", 0.1667, 0.5, 0.4965], ["Si", 0.3333, 0.8333, 0.4965], ["Si", 0.1667, 1.0, 0.4965], ["Si", 0.3333, 0.3333, 0.4965], ["Si", 0.5, 0.6667, 0.4965], ["Si", 0.5, 0.1667, 0.4965], ["Si", 0.6667, 0.5, 0.4965], ["Si", 0.8333, 0.8333, 0.4965], ["Si", 0.6667, 1.0, 0.4965], ["Si", 0.8333, 0.3333, 0.4965], ["Si", 0.0, 0.6667, 0.4965], ["Si", 0.0, 0.1667, 0.4965], ["C", 0.1667, 0.6667, 0.4825], ["C", 0.3333, 0.0, 0.4825], ["C", 0.1667, 0.1667, 0.4825], ["C", 0.3333, 0.5, 0.4825], ["C", 0.5, 0.8333, 0.4825], ["C", 0.5, 0.3333, 0.4825], ["C", 0.6667, 0.6667, 0.4825], ["C", 0.8333, 0.0, 0.4825], ["C", 0.6667, 0.1667, 0.4825], ["C", 0.8333, 0.5, 0.4825], ["C", 0.0, 0.8333, 0.4825], ["C", 0.0, 0.3333, 0.4825], ["Si", 0.1667, 0.6667, 0.4406], ["Si", 0.3333, 0.0, 0.4406], ["Si", 0.1667, 0.1667, 0.4406], ["Si", 0.3333, 0.5, 0.4406], ["Si", 0.5, 0.8333, 0.4406], ["Si", 0.5, 0.3333, 0.4406], ["Si", 0.6667, 0.6667, 0.4406], ["Si", 0.8333, 0.0, 0.4406], ["Si", 0.6667, 0.1667, 0.4406], ["Si", 0.8333, 0.5, 0.4406], ["Si", 0.0, 0.8333, 0.4406], ["Si", 0.0, 0.3333, 0.4406], ["C", 1.0, 0.5, 0.4268], ["C", 0.1667, 0.8333, 0.4268], ["C", 0.0, 0.0, 0.4268], ["C", 0.1667, 0.3333, 0.4268], ["C", 0.3333, 0.6667, 0.4268], ["C", 0.3333, 0.1667, 0.4268], ["C", 0.5, 0.5, 0.4268], ["C", 0.6667, 0.8333, 0.4268], ["C", 0.5, 1.0, 0.4268], ["C", 0.6667, 0.3333, 0.4268], ["C", 0.8333, 0.6667, 0.4268], ["C", 0.8333, 0.1667, 0.4268], ["Si", 1.0, 0.5, 0.3848], ["Si", 0.1667, 0.8333, 0.3848], ["Si", 0.0, 0.0, 0.3848], ["Si", 0.1667, 0.3333, 0.3848], ["Si", 0.3333, 0.6667, 0.3848], ["Si", 0.3333, 0.1667, 0.3848], ["Si", 0.5, 0.5, 0.3848], ["Si", 0.6667, 0.8333, 0.3848], ["Si", 0.5, 1.0, 0.3848], ["Si", 0.6667, 0.3333, 0.3848], ["Si", 0.8333, 0.6667, 0.3848], ["Si", 0.8333, 0.1667, 0.3848], ["C", 0.1667, 0.6667, 0.3708], ["C", 0.3333, 0.0, 0.3708], ["C", 0.1667, 0.1667, 0.3708], ["C", 0.3333, 0.5, 0.3708], ["C", 0.5, 0.8333, 0.3708], ["C", 0.5, 0.3333, 0.3708], ["C", 0.6667, 0.6667, 0.3708], ["C", 0.8333, 0.0, 0.3708], ["C", 0.6667, 0.1667, 0.3708], ["C", 0.8333, 0.5, 0.3708], ["C", 0.0, 0.8333, 0.3708], ["C", 0.0, 0.3333, 0.3708], ["H", 0.1667, 0.6667, 0.347], ["H", 0.3333, 0.0, 0.347], ["H", 0.1667, 0.1667, 0.347], ["H", 0.3333, 0.5, 0.347], ["H", 0.5, 0.8333, 0.347], ["H", 0.5, 0.3333, 0.347], ["H", 0.6667, 0.6667, 0.347], ["H", 0.8333, 0.0, 0.347], ["H", 0.6667, 0.1667, 0.347], ["H", 0.8333, 0.5, 0.347], ["H", 0.0, 0.8333, 0.347], ["H", 0.0, 0.3333, 0.347], ["Si", 0.9988, 0.5044, 0.0018], ["Si", 0.1607, 0.833, 0.9997], ["Si", 0.0013, 0.0061, 0.9996], ["Si", 0.1673, 0.3386, 0.0006], ["Si", 0.3284, 0.6664, 0.9993], ["Si", 0.3318, 0.1663, 0.0008], ["Si", 0.4942, 0.4983, 0.9998], ["Si", 0.6649, 0.8383, 0.0006], ["Si", 0.4989, 0.0009, 0.0003], ["Si", 0.6618, 0.3303, 0.0001], ["Si", 0.8296, 0.6686, 0.0005], ["Si", 0.8352, 0.1726, 0.0004], ["C", 0.1645, 0.67, 0.0143], ["C", 0.3303, 0.9985, 0.0136], ["C", 0.1668, 0.1701, 0.014], ["C", 0.3313, 0.5023, 0.0145], ["C", 0.4968, 0.8337, 0.0136], ["C", 0.4975, 0.3326, 0.0141], ["C", 0.6633, 0.6687, 0.0134], ["C", 0.8341, 0.0039, 0.0135], ["C", 0.6659, 0.1669, 0.0146], ["C", 0.8288, 0.5005, 0.0138], ["C", 0.9967, 0.8363, 0.0138], ["C", 0.0003, 0.3375, 0.0144], ["Si", 0.1666, 0.6674, 0.056], ["Si", 0.3328, 0.9994, 0.0558], ["Si", 0.1668, 0.1674, 0.056], ["Si", 0.3329, 0.5004, 0.056], ["Si", 0.4993, 0.8332, 0.0558], ["Si", 0.4995, 0.3331, 0.0559], ["Si", 0.666, 0.6671, 0.0557], ["Si", 0.8336, 0.0006, 0.0558], ["Si", 0.6666, 0.1666, 0.0561], ["Si", 0.8323, 0.4999, 0.056], ["Si", 0.9994, 0.834, 0.0558], ["Si", 0.0002, 0.3341, 0.0562], ["C", 0.1667, 0.5, 0.0697], ["C", 0.3333, 0.8333, 0.0697], ["C", 0.1667, 1.0, 0.0697], ["C", 0.3333, 0.3333, 0.0697], ["C", 0.5, 0.6667, 0.0697], ["C", 0.5, 0.1667, 0.0697], ["C", 0.6667, 0.5, 0.0697], ["C", 0.8333, 0.8333, 0.0697], ["C", 0.6667, 1.0, 0.0697], ["C", 0.8333, 0.3333, 0.0697], ["C", 0.0, 0.6667, 0.0697], ["C", 0.0, 0.1667, 0.0697], ["Si", 0.1667, 0.5, 0.1118], ["Si", 0.3333, 0.8333, 0.1118], ["Si", 0.1667, 1.0, 0.1118], ["Si", 0.3333, 0.3333, 0.1118], ["Si", 0.5, 0.6667, 0.1118], ["Si", 0.5, 0.1667, 0.1118], ["Si", 0.6667, 0.5, 0.1118], ["Si", 0.8333, 0.8333, 0.1118], ["Si", 0.6667, 1.0, 0.1118], ["Si", 0.8333, 0.3333, 0.1118], ["Si", 0.0, 0.6667, 0.1118], ["Si", 0.0, 0.1667, 0.1118], ["C", 0.1667, 0.6667, 0.1258], ["C", 0.3333, 0.0, 0.1258], ["C", 0.1667, 0.1667, 0.1258], ["C", 0.3333, 0.5, 0.1258], ["C", 0.5, 0.8333, 0.1258], ["C", 0.5, 0.3333, 0.1258], ["C", 0.6667, 0.6667, 0.1258], ["C", 0.8333, 0.0, 0.1258], ["C", 0.6667, 0.1667, 0.1258], ["C", 0.8333, 0.5, 0.1258], ["C", 0.0, 0.8333, 0.1258], ["C", 0.0, 0.3333, 0.1258], ["Si", 0.1667, 0.6667, 0.1677], ["Si", 0.3333, 0.0, 0.1677], ["Si", 0.1667, 0.1667, 0.1677], ["Si", 0.3333, 0.5, 0.1677], ["Si", 0.5, 0.8333, 0.1677], ["Si", 0.5, 0.3333, 0.1677], ["Si", 0.6667, 0.6667, 0.1677], ["Si", 0.8333, 0.0, 0.1677], ["Si", 0.6667, 0.1667, 0.1677], ["Si", 0.8333, 0.5, 0.1677], ["Si", 0.0, 0.8333, 0.1677], ["Si", 0.0, 0.3333, 0.1677], ["C", 1.0, 0.5, 0.1815], ["C", 0.1667, 0.8333, 0.1815], ["C", 0.0, 0.0, 0.1815], ["C", 0.1667, 0.3333, 0.1815], ["C", 0.3333, 0.6667, 0.1815], ["C", 0.3333, 0.1667, 0.1815], ["C", 0.5, 0.5, 0.1815], ["C", 0.6667, 0.8333, 0.1815], ["C", 0.5, 1.0, 0.1815], ["C", 0.6667, 0.3333, 0.1815], ["C", 0.8333, 0.6667, 0.1815], ["C", 0.8333, 0.1667, 0.1815], ["Si", 1.0, 0.5, 0.2236], ["Si", 0.1667, 0.8333, 0.2236], ["Si", 0.0, 0.0, 0.2236], ["Si", 0.1667, 0.3333, 0.2236], ["Si", 0.3333, 0.6667, 0.2236], ["Si", 0.3333, 0.1667, 0.2236], ["Si", 0.5, 0.5, 0.2236], ["Si", 0.6667, 0.8333, 0.2236], ["Si", 0.5, 1.0, 0.2236], ["Si", 0.6667, 0.3333, 0.2236], ["Si", 0.8333, 0.6667, 0.2236], ["Si", 0.8333, 0.1667, 0.2236], ["C", 0.1667, 0.6667, 0.2376], ["C", 0.3333, 0.0, 0.2376], ["C", 0.1667, 0.1667, 0.2376], ["C", 0.3333, 0.5, 0.2376], ["C", 0.5, 0.8333, 0.2376], ["C", 0.5, 0.3333, 0.2376], ["C", 0.6667, 0.6667, 0.2376], ["C", 0.8333, 0.0, 0.2376], ["C", 0.6667, 0.1667, 0.2376], ["C", 0.8333, 0.5, 0.2376], ["C", 0.0, 0.8333, 0.2376], ["C", 0.0, 0.3333, 0.2376], ["H", 0.1667, 0.6667, 0.2613], ["H", 0.3333, 0.0, 0.2613], ["H", 0.1667, 0.1667, 0.2613], ["H", 0.3333, 0.5, 0.2613], ["H", 0.5, 0.8333, 0.2613], ["H", 0.5, 0.3333, 0.2613], ["H", 0.6667, 0.6667, 0.2613], ["H", 0.8333, 0.0, 0.2613], ["H", 0.6667, 0.1667, 0.2613], ["H", 0.8333, 0.5, 0.2613], ["H", 0.0, 0.8333, 0.2613], ["H", 0.0, 0.3333, 0.2613], ["N", 0.6425, 0.5311, 0.8287], ["O", 0.2179, 0.0239, 0.6935], ["Ga", 0.3095, 0.9757, 0.6636], ["O", 0.0146, 0.3644, 0.9181], ["Ga", 0.8557, 0.1643, 0.8773], ["Ga", 0.2136, 0.5793, 0.8258], ["N", 0.1925, 0.2238, 0.9122], ["O", 0.9539, 0.7945, 0.807], ["N", 0.1456, 0.3215, 0.7546], ["O", 0.6633, 0.3216, 0.6442], ["Ga", 0.8102, 0.2836, 0.7273], ["Ga", 0.8928, 0.8867, 0.7802], ["N", 0.4851, 0.9999, 0.6488], ["Ga", 0.4859, 0.156, 0.9384], ["Ga", 0.8016, 0.5407, 0.7193], ["O", 0.8344, 0.4836, 0.918], ["Ga", 0.3159, 0.1684, 0.8845], ["Ga", 0.883, 0.3556, 0.8256], ["O", 0.1899, 0.738, 0.8226], ["Ga", 0.4787, 0.6989, 0.8943], ["Ga", 0.8422, 0.8607, 0.8991], ["Ga", 0.5255, 0.3359, 0.669], ["Ga", 0.1981, 0.3625, 0.8798], ["N", 0.3732, 0.594, 0.8025], ["N", 0.4935, 0.4973, 0.9626], ["Ga", 0.3651, 0.8167, 0.7342], ["O", 0.0286, 0.2007, 0.8599], ["N", 0.9981, 0.0152, 0.6472], ["O", 0.0441, 0.8861, 0.7558], ["Ga", 0.0225, 0.0397, 0.8417], ["Ga", 0.1658, 0.1517, 0.6665], ["O", 0.02, 0.0277, 0.9627], ["O", 0.3257, 0.5244, 0.9116], ["Ga", 0.6842, 0.0194, 0.943], ["N", 0.5051, 0.4838, 0.6497], ["O", 0.1371, 0.8301, 0.9632], ["O", 0.3523, 0.6714, 0.6439], ["Ga", 0.6463, 0.6593, 0.9462], ["La", 0.2901, 0.038, 0.7956], ["O", 0.4784, 0.305, 0.914], ["O", 0.1135, 0.6477, 0.9139], ["Ga", 0.3563, 0.3688, 0.9352], ["N", 0.9957, 0.5024, 0.6493], ["Ga", 0.837, 0.001, 0.6676], ["O", 0.8235, 0.6709, 0.9634], ["O", 0.9619, 0.0232, 0.7055], ["O", 0.304, 0.0212, 0.9137], ["O", 0.4726, 0.1455, 0.8651], ["O", 0.3446, 0.9631, 0.7486], ["O", 0.2271, 0.6483, 0.7525], ["O", 0.8878, 0.4596, 0.7454], ["O", 0.6315, 0.1281, 0.9158], ["O", 0.7699, 0.8349, 0.7469], ["O", 0.4246, 0.5234, 0.7385], ["Ga", 0.6622, 0.6572, 0.6628], ["Ga", 0.47, 0.1675, 0.7416], ["Ga", 0.4686, 0.5325, 0.832], ["O", 0.0097, 0.072, 0.8007], ["Ga", 0.0501, 0.911, 0.7153], ["O", 0.6583, 0.3118, 0.9636], ["Ga", 0.5174, 0.862, 0.6674], ["O", 0.6871, 0.9772, 0.6949], ["Ga", 0.997, 0.2313, 0.784], ["O", 0.1727, 0.3274, 0.6445], ["O", 0.3693, 0.7698, 0.696], ["O", 0.8466, 0.4883, 0.808], ["O", 0.6341, 0.1337, 0.7419], ["O", 0.9465, 0.2999, 0.6984], ["Ga", 0.6222, 0.6475, 0.7388], ["O", 0.3408, 0.1723, 0.646], ["O", 0.931, 0.6311, 0.8664], ["Ga", 0.1833, 0.54, 0.9362], ["O", 0.5302, 0.8258, 0.751], ["N", 0.5407, 0.2397, 0.7862], ["O", 0.3586, 0.3764, 0.8589], ["N", 0.845, 0.1816, 0.962], ["Ga", 0.508, 0.7982, 0.7923], ["La", 0.1869, 0.8182, 0.8725], ["Ga", 0.6902, 0.8628, 0.8429], ["O", 0.8122, 0.1874, 0.803], ["Ga", 0.0194, 0.192, 0.9372], ["O", 0.3303, 0.1557, 0.964], ["N", 0.86, 0.8687, 0.8574], ["O", 0.1629, 0.5158, 0.8652], ["Ga", 0.9727, 0.6715, 0.937], ["N", 0.6548, 0.7077, 0.9073], ["O", 0.5091, 0.0085, 0.9637], ["Ga", 0.8392, 0.3463, 0.9436], ["O", 0.1919, 0.0421, 0.8524], ["O", 0.3077, 0.1825, 0.7568], ["O", 0.9953, 0.5115, 0.9651], ["La", 0.6539, 0.4058, 0.876], ["O", 0.6671, 0.8465, 0.9634], ["O", 0.0624, 0.4156, 0.8068], ["Ga", 0.6319, 0.1287, 0.7871], ["N", 0.6666, 0.8287, 0.6487], ["Ga", 0.2759, 0.5123, 0.7648], ["Ga", 0.662, 0.4384, 0.793], ["La", 0.0291, 0.6561, 0.7755], ["O", 0.4906, 0.9549, 0.8035], ["O", 0.6857, 0.6185, 0.7021], ["O", 0.8491, 0.0458, 0.912], ["Ga", 0.8349, 0.3294, 0.6646], ["O", 0.7425, 0.3698, 0.6965], ["O", 0.867, 0.1398, 0.7486], ["O", 0.2099, 0.2873, 0.6976], ["O", 0.6841, 0.0152, 0.8613], ["Ga", 0.0308, 0.2106, 0.7212], ["O", 0.4176, 0.8376, 0.8926], ["O", 0.1689, 0.3457, 0.9639], ["La", 0.2123, 0.5114, 0.6791], ["O", 0.8234, 0.1631, 0.6456], ["N", 0.1558, 0.8258, 0.6454], ["O", 0.6982, 0.8484, 0.8028], ["Ga", 0.5358, 0.0269, 0.8803], ["O", 0.3135, 0.6632, 0.9638], ["O", 0.9767, 0.7079, 0.7037], ["N", 0.8352, 0.324, 0.8662], ["O", 0.8296, 0.6643, 0.6448], ["O", 0.511, 0.7029, 0.8536], ["O", 0.4723, 0.2896, 0.7094], ["Ga", 0.3262, 0.3191, 0.7309], ["Ga", 0.9979, 0.6772, 0.663], ["Ga", 0.9813, 0.4917, 0.8862], ["O", 0.7127, 0.5571, 0.7577], ["Ga", 0.1543, 0.9939, 0.9396], ["O", 0.9978, 0.8439, 0.9156], ["Ga", 0.8382, 0.6863, 0.8375], ["Ga", 0.7101, 0.9665, 0.7344]]}, "structure_after_r2scan": {"lattice_angstrom": [[9.228, 5.328, 0.0], [-9.228, 5.328, 0.0], [0.0, 0.0, 45.049]], "sites_fractional": [["Si", 0.0021, 0.4999, 0.6094], ["Si", 0.1651, 0.83, 0.6077], ["Si", 0.0007, 0.0004, 0.6091], ["Si", 0.1673, 0.3313, 0.6085], ["Si", 0.3364, 0.666, 0.6075], ["Si", 0.3336, 0.1655, 0.6073], ["Si", 0.4982, 0.4942, 0.6102], ["Si", 0.6659, 0.8299, 0.6083], ["Si", 0.4987, 0.9988, 0.6099], ["Si", 0.6664, 0.3304, 0.6074], ["Si", 0.8336, 0.6656, 0.6071], ["Si", 0.832, 0.1643, 0.6078], ["C", 0.1674, 0.664, 0.5942], ["C", 0.3333, 0.9991, 0.5946], ["C", 0.1679, 0.1653, 0.5943], ["C", 0.3345, 0.4976, 0.5945], ["C", 0.5021, 0.8345, 0.5944], ["C", 0.5, 0.331, 0.5945], ["C", 0.6646, 0.6628, 0.5949], ["C", 0.8324, 0.9979, 0.5947], ["C", 0.6659, 0.1644, 0.5944], ["C", 0.834, 0.4985, 0.5946], ["C", 0.9988, 0.8324, 0.594], ["C", 0.9995, 0.3319, 0.595], ["Si", 0.1664, 0.6656, 0.5525], ["Si", 0.3335, 0.9998, 0.5526], ["Si", 0.1669, 0.1662, 0.5525], ["Si", 0.3338, 0.4994, 0.5527], ["Si", 0.5007, 0.8341, 0.5527], ["Si", 0.4998, 0.3331, 0.5524], ["Si", 0.6657, 0.6658, 0.5527], ["Si", 0.833, 0.9995, 0.5527], ["Si", 0.6662, 0.1657, 0.5525], ["Si", 0.8338, 0.4997, 0.5525], ["Si", 0.9997, 0.8334, 0.5524], ["Si", 0.0, 0.3336, 0.5528], ["C", 0.1667, 0.5, 0.5386], ["C", 0.3333, 0.8333, 0.5386], ["C", 0.1667, 1.0, 0.5386], ["C", 0.3333, 0.3333, 0.5386], ["C", 0.5, 0.6667, 0.5386], ["C", 0.5, 0.1667, 0.5386], ["C", 0.6667, 0.5, 0.5386], ["C", 0.8333, 0.8333, 0.5386], ["C", 0.6667, 1.0, 0.5386], ["C", 0.8333, 0.3333, 0.5386], ["C", 0.0, 0.6667, 0.5386], ["C", 0.0, 0.1667, 0.5386], ["Si", 0.1667, 0.5, 0.4965], ["Si", 0.3333, 0.8333, 0.4965], ["Si", 0.1667, 1.0, 0.4965], ["Si", 0.3333, 0.3333, 0.4965], ["Si", 0.5, 0.6667, 0.4965], ["Si", 0.5, 0.1667, 0.4965], ["Si", 0.6667, 0.5, 0.4965], ["Si", 0.8333, 0.8333, 0.4965], ["Si", 0.6667, 1.0, 0.4965], ["Si", 0.8333, 0.3333, 0.4965], ["Si", 0.0, 0.6667, 0.4965], ["Si", 0.0, 0.1667, 0.4965], ["C", 0.1667, 0.6667, 0.4825], ["C", 0.3333, 0.0, 0.4825], ["C", 0.1667, 0.1667, 0.4825], ["C", 0.3333, 0.5, 0.4825], ["C", 0.5, 0.8333, 0.4825], ["C", 0.5, 0.3333, 0.4825], ["C", 0.6667, 0.6667, 0.4825], ["C", 0.8333, 0.0, 0.4825], ["C", 0.6667, 0.1667, 0.4825], ["C", 0.8333, 0.5, 0.4825], ["C", 0.0, 0.8333, 0.4825], ["C", 0.0, 0.3333, 0.4825], ["Si", 0.1667, 0.6667, 0.4406], ["Si", 0.3333, 0.0, 0.4406], ["Si", 0.1667, 0.1667, 0.4406], ["Si", 0.3333, 0.5, 0.4406], ["Si", 0.5, 0.8333, 0.4406], ["Si", 0.5, 0.3333, 0.4406], ["Si", 0.6667, 0.6667, 0.4406], ["Si", 0.8333, 0.0, 0.4406], ["Si", 0.6667, 0.1667, 0.4406], ["Si", 0.8333, 0.5, 0.4406], ["Si", 0.0, 0.8333, 0.4406], ["Si", 0.0, 0.3333, 0.4406], ["C", 1.0, 0.5, 0.4268], ["C", 0.1667, 0.8333, 0.4268], ["C", 0.0, 0.0, 0.4268], ["C", 0.1667, 0.3333, 0.4268], ["C", 0.3333, 0.6667, 0.4268], ["C", 0.3333, 0.1667, 0.4268], ["C", 0.5, 0.5, 0.4268], ["C", 0.6667, 0.8333, 0.4268], ["C", 0.5, 1.0, 0.4268], ["C", 0.6667, 0.3333, 0.4268], ["C", 0.8333, 0.6667, 0.4268], ["C", 0.8333, 0.1667, 0.4268], ["Si", 1.0, 0.5, 0.3848], ["Si", 0.1667, 0.8333, 0.3848], ["Si", 0.0, 0.0, 0.3848], ["Si", 0.1667, 0.3333, 0.3848], ["Si", 0.3333, 0.6667, 0.3848], ["Si", 0.3333, 0.1667, 0.3848], ["Si", 0.5, 0.5, 0.3848], ["Si", 0.6667, 0.8333, 0.3848], ["Si", 0.5, 1.0, 0.3848], ["Si", 0.6667, 0.3333, 0.3848], ["Si", 0.8333, 0.6667, 0.3848], ["Si", 0.8333, 0.1667, 0.3848], ["C", 0.1667, 0.6667, 0.3708], ["C", 0.3333, 0.0, 0.3708], ["C", 0.1667, 0.1667, 0.3708], ["C", 0.3333, 0.5, 0.3708], ["C", 0.5, 0.8333, 0.3708], ["C", 0.5, 0.3333, 0.3708], ["C", 0.6667, 0.6667, 0.3708], ["C", 0.8333, 0.0, 0.3708], ["C", 0.6667, 0.1667, 0.3708], ["C", 0.8333, 0.5, 0.3708], ["C", 0.0, 0.8333, 0.3708], ["C", 0.0, 0.3333, 0.3708], ["H", 0.1667, 0.6667, 0.347], ["H", 0.3333, 0.0, 0.347], ["H", 0.1667, 0.1667, 0.347], ["H", 0.3333, 0.5, 0.347], ["H", 0.5, 0.8333, 0.347], ["H", 0.5, 0.3333, 0.347], ["H", 0.6667, 0.6667, 0.347], ["H", 0.8333, 0.0, 0.347], ["H", 0.6667, 0.1667, 0.347], ["H", 0.8333, 0.5, 0.347], ["H", 0.0, 0.8333, 0.347], ["H", 0.0, 0.3333, 0.347], ["Si", 0.0002, 0.504, 0.0017], ["Si", 0.1626, 0.8321, 0.9998], ["Si", 0.0031, 0.0053, 0.9993], ["Si", 0.1689, 0.3383, 0.0004], ["Si", 0.3303, 0.666, 0.9992], ["Si", 0.3333, 0.1662, 0.0005], ["Si", 0.4962, 0.498, 0.9994], ["Si", 0.6662, 0.8377, 0.0003], ["Si", 0.5003, 0.0004, 0.0001], ["Si", 0.6634, 0.3298, 0.9999], ["Si", 0.8317, 0.6681, 0.0002], ["Si", 0.8367, 0.1717, 0.0002], ["C", 0.166, 0.6692, 0.0143], ["C", 0.3318, 0.9984, 0.0134], ["C", 0.1681, 0.1698, 0.0138], ["C", 0.3331, 0.5019, 0.0143], ["C", 0.4983, 0.8334, 0.0135], ["C", 0.499, 0.3324, 0.0138], ["C", 0.6651, 0.6684, 0.0131], ["C", 0.8354, 0.003, 0.0133], ["C", 0.6671, 0.1666, 0.0144], ["C", 0.8303, 0.5001, 0.0136], ["C", 0.9983, 0.8357, 0.0136], ["C", 0.0016, 0.3371, 0.0142], ["Si", 0.1668, 0.6672, 0.056], ["Si", 0.333, 0.9993, 0.0557], ["Si", 0.1671, 0.1674, 0.0558], ["Si", 0.3332, 0.5002, 0.0558], ["Si", 0.4994, 0.833, 0.0557], ["Si", 0.4997, 0.3329, 0.0558], ["Si", 0.6662, 0.6669, 0.0556], ["Si", 0.8339, 0.0005, 0.0557], ["Si", 0.6668, 0.1665, 0.056], ["Si", 0.8323, 0.4997, 0.0558], ["Si", 0.9995, 0.8339, 0.0557], ["Si", 0.0004, 0.334, 0.0561], ["C", 0.1667, 0.5, 0.0697], ["C", 0.3333, 0.8333, 0.0697], ["C", 0.1667, 1.0, 0.0697], ["C", 0.3333, 0.3333, 0.0697], ["C", 0.5, 0.6667, 0.0697], ["C", 0.5, 0.1667, 0.0697], ["C", 0.6667, 0.5, 0.0697], ["C", 0.8333, 0.8333, 0.0697], ["C", 0.6667, 1.0, 0.0697], ["C", 0.8333, 0.3333, 0.0697], ["C", 0.0, 0.6667, 0.0697], ["C", 0.0, 0.1667, 0.0697], ["Si", 0.1667, 0.5, 0.1118], ["Si", 0.3333, 0.8333, 0.1118], ["Si", 0.1667, 1.0, 0.1118], ["Si", 0.3333, 0.3333, 0.1118], ["Si", 0.5, 0.6667, 0.1118], ["Si", 0.5, 0.1667, 0.1118], ["Si", 0.6667, 0.5, 0.1118], ["Si", 0.8333, 0.8333, 0.1118], ["Si", 0.6667, 1.0, 0.1118], ["Si", 0.8333, 0.3333, 0.1118], ["Si", 0.0, 0.6667, 0.1118], ["Si", 0.0, 0.1667, 0.1118], ["C", 0.1667, 0.6667, 0.1258], ["C", 0.3333, 0.0, 0.1258], ["C", 0.1667, 0.1667, 0.1258], ["C", 0.3333, 0.5, 0.1258], ["C", 0.5, 0.8333, 0.1258], ["C", 0.5, 0.3333, 0.1258], ["C", 0.6667, 0.6667, 0.1258], ["C", 0.8333, 0.0, 0.1258], ["C", 0.6667, 0.1667, 0.1258], ["C", 0.8333, 0.5, 0.1258], ["C", 0.0, 0.8333, 0.1258], ["C", 0.0, 0.3333, 0.1258], ["Si", 0.1667, 0.6667, 0.1677], ["Si", 0.3333, 0.0, 0.1677], ["Si", 0.1667, 0.1667, 0.1677], ["Si", 0.3333, 0.5, 0.1677], ["Si", 0.5, 0.8333, 0.1677], ["Si", 0.5, 0.3333, 0.1677], ["Si", 0.6667, 0.6667, 0.1677], ["Si", 0.8333, 0.0, 0.1677], ["Si", 0.6667, 0.1667, 0.1677], ["Si", 0.8333, 0.5, 0.1677], ["Si", 0.0, 0.8333, 0.1677], ["Si", 0.0, 0.3333, 0.1677], ["C", 1.0, 0.5, 0.1815], ["C", 0.1667, 0.8333, 0.1815], ["C", 0.0, 0.0, 0.1815], ["C", 0.1667, 0.3333, 0.1815], ["C", 0.3333, 0.6667, 0.1815], ["C", 0.3333, 0.1667, 0.1815], ["C", 0.5, 0.5, 0.1815], ["C", 0.6667, 0.8333, 0.1815], ["C", 0.5, 1.0, 0.1815], ["C", 0.6667, 0.3333, 0.1815], ["C", 0.8333, 0.6667, 0.1815], ["C", 0.8333, 0.1667, 0.1815], ["Si", 1.0, 0.5, 0.2236], ["Si", 0.1667, 0.8333, 0.2236], ["Si", 0.0, 0.0, 0.2236], ["Si", 0.1667, 0.3333, 0.2236], ["Si", 0.3333, 0.6667, 0.2236], ["Si", 0.3333, 0.1667, 0.2236], ["Si", 0.5, 0.5, 0.2236], ["Si", 0.6667, 0.8333, 0.2236], ["Si", 0.5, 1.0, 0.2236], ["Si", 0.6667, 0.3333, 0.2236], ["Si", 0.8333, 0.6667, 0.2236], ["Si", 0.8333, 0.1667, 0.2236], ["C", 0.1667, 0.6667, 0.2376], ["C", 0.3333, 0.0, 0.2376], ["C", 0.1667, 0.1667, 0.2376], ["C", 0.3333, 0.5, 0.2376], ["C", 0.5, 0.8333, 0.2376], ["C", 0.5, 0.3333, 0.2376], ["C", 0.6667, 0.6667, 0.2376], ["C", 0.8333, 0.0, 0.2376], ["C", 0.6667, 0.1667, 0.2376], ["C", 0.8333, 0.5, 0.2376], ["C", 0.0, 0.8333, 0.2376], ["C", 0.0, 0.3333, 0.2376], ["H", 0.1667, 0.6667, 0.2613], ["H", 0.3333, 0.0, 0.2613], ["H", 0.1667, 0.1667, 0.2613], ["H", 0.3333, 0.5, 0.2613], ["H", 0.5, 0.8333, 0.2613], ["H", 0.5, 0.3333, 0.2613], ["H", 0.6667, 0.6667, 0.2613], ["H", 0.8333, 0.0, 0.2613], ["H", 0.6667, 0.1667, 0.2613], ["H", 0.8333, 0.5, 0.2613], ["H", 0.0, 0.8333, 0.2613], ["H", 0.0, 0.3333, 0.2613], ["N", 0.6542, 0.5296, 0.8287], ["O", 0.2305, 0.0188, 0.6937], ["Ga", 0.3171, 0.9708, 0.6635], ["O", 0.0223, 0.3635, 0.9177], ["Ga", 0.8658, 0.1638, 0.8774], ["Ga", 0.2297, 0.5807, 0.8259], ["N", 0.1994, 0.225, 0.9115], ["O", 0.9617, 0.7877, 0.807], ["N", 0.1635, 0.3234, 0.7546], ["O", 0.6653, 0.3223, 0.6445], ["Ga", 0.8312, 0.2858, 0.7276], ["Ga", 0.9095, 0.887, 0.7806], ["N", 0.4904, 0.9963, 0.6484], ["Ga", 0.49, 0.1531, 0.9385], ["Ga", 0.8147, 0.54, 0.7195], ["O", 0.8405, 0.4814, 0.9174], ["Ga", 0.3225, 0.1662, 0.8848], ["Ga", 0.8982, 0.3529, 0.8256], ["O", 0.2063, 0.7398, 0.8222], ["Ga", 0.4866, 0.6991, 0.8944], ["Ga", 0.8506, 0.8608, 0.8993], ["Ga", 0.5176, 0.3306, 0.667], ["Ga", 0.207, 0.3629, 0.8796], ["N", 0.3887, 0.5939, 0.8025], ["N", 0.4983, 0.4976, 0.962], ["Ga", 0.3834, 0.8152, 0.7343], ["O", 0.0373, 0.2006, 0.8593], ["N", 0.0007, 0.0153, 0.6467], ["O", 0.0659, 0.8855, 0.7572], ["Ga", 0.0335, 0.0396, 0.842], ["Ga", 0.163, 0.1347, 0.6693], ["O", 0.0234, 0.026, 0.9623], ["O", 0.3339, 0.5248, 0.9112], ["Ga", 0.6883, 0.0185, 0.9431], ["N", 0.5088, 0.4862, 0.649], ["O", 0.1415, 0.8277, 0.9632], ["O", 0.3519, 0.6702, 0.6434], ["Ga", 0.6519, 0.66, 0.9462], ["La", 0.3016, 0.0346, 0.7939], ["O", 0.4852, 0.3025, 0.9133], ["O", 0.121, 0.6461, 0.9138], ["Ga", 0.3634, 0.3666, 0.935], ["N", 0.9985, 0.502, 0.6487], ["Ga", 0.839, 0.0003, 0.6658], ["O", 0.8274, 0.6701, 0.963], ["O", 0.9939, 0.03, 0.7052], ["O", 0.3089, 0.02, 0.9138], ["O", 0.4816, 0.1433, 0.8645], ["O", 0.3641, 0.9652, 0.7466], ["O", 0.2447, 0.6495, 0.7529], ["O", 0.9098, 0.4634, 0.745], ["O", 0.6367, 0.1249, 0.9155], ["O", 0.793, 0.8398, 0.7467], ["O", 0.443, 0.524, 0.7389], ["Ga", 0.6673, 0.6561, 0.663], ["Ga", 0.4889, 0.1691, 0.7407], ["Ga", 0.4812, 0.5319, 0.8325], ["O", 0.0271, 0.0714, 0.8007], ["Ga", 0.0673, 0.9083, 0.7168], ["O", 0.6612, 0.3111, 0.9632], ["Ga", 0.5243, 0.8595, 0.667], ["O", 0.7015, 0.9724, 0.6952], ["Ga", 0.0148, 0.232, 0.784], ["O", 0.1714, 0.329, 0.6443], ["O", 0.3818, 0.7668, 0.696], ["O", 0.8573, 0.4816, 0.8077], ["O", 0.654, 0.1322, 0.7415], ["O", 0.9615, 0.2954, 0.698], ["Ga", 0.6405, 0.6521, 0.7391], ["O", 0.3411, 0.1694, 0.6458], ["O", 0.9445, 0.6302, 0.8658], ["Ga", 0.1911, 0.5381, 0.9362], ["O", 0.5488, 0.8216, 0.7506], ["N", 0.557, 0.2403, 0.7841], ["O", 0.3656, 0.3747, 0.8583], ["N", 0.8485, 0.1806, 0.9615], ["Ga", 0.5229, 0.7973, 0.7923], ["La", 0.1955, 0.8169, 0.8725], ["Ga", 0.7014, 0.8623, 0.8431], ["O", 0.8285, 0.1865, 0.8025], ["Ga", 0.0256, 0.1916, 0.9372], ["O", 0.3336, 0.1565, 0.9635], ["N", 0.8706, 0.8681, 0.8575], ["O", 0.1715, 0.5146, 0.8648], ["Ga", 0.9789, 0.6687, 0.9372], ["N", 0.6624, 0.7095, 0.9072], ["O", 0.5115, 0.0077, 0.9634], ["Ga", 0.843, 0.3452, 0.9438], ["O", 0.2019, 0.0409, 0.8526], ["O", 0.3227, 0.1808, 0.7553], ["O", 0.997, 0.5106, 0.9648], ["La", 0.6618, 0.3987, 0.8754], ["O", 0.6697, 0.8457, 0.963], ["O", 0.0778, 0.4181, 0.8065], ["Ga", 0.6487, 0.1299, 0.7866], ["N", 0.6694, 0.826, 0.6478], ["Ga", 0.2936, 0.5128, 0.7649], ["Ga", 0.6754, 0.4375, 0.7931], ["La", 0.0431, 0.6513, 0.7766], ["O", 0.5042, 0.9549, 0.8017], ["O", 0.6976, 0.6201, 0.702], ["O", 0.8581, 0.0455, 0.9117], ["Ga", 0.8406, 0.3291, 0.6644], ["O", 0.7609, 0.3693, 0.6976], ["O", 0.8875, 0.1399, 0.7486], ["O", 0.2297, 0.2913, 0.6969], ["O", 0.6949, 0.0163, 0.8604], ["Ga", 0.0509, 0.2126, 0.7214], ["O", 0.425, 0.8365, 0.8909], ["O", 0.1719, 0.3457, 0.9635], ["La", 0.216, 0.5074, 0.6785], ["O", 0.824, 0.162, 0.6451], ["N", 0.1587, 0.8274, 0.645], ["O", 0.7126, 0.8488, 0.8029], ["Ga", 0.5461, 0.0261, 0.8796], ["O", 0.318, 0.6629, 0.9636], ["O", 0.9871, 0.7077, 0.7036], ["N", 0.8461, 0.3226, 0.8658], ["O", 0.8334, 0.6647, 0.6444], ["O", 0.5232, 0.7021, 0.8537], ["O", 0.4867, 0.2881, 0.7079], ["Ga", 0.3461, 0.3218, 0.7302], ["Ga", 0.0023, 0.6769, 0.6626], ["Ga", 0.9895, 0.4896, 0.8863], ["O", 0.7275, 0.5562, 0.7575], ["Ga", 0.1589, 0.9897, 0.9402], ["O", 0.0048, 0.8413, 0.9154], ["Ga", 0.8482, 0.6861, 0.8382], ["Ga", 0.7272, 0.9694, 0.7349]]}, "definitions": "The barrier for holes is the channel's valence edge less the insulator's, and that for electrons is the insulator's conduction edge less the channel's. By our own rule, the glass's valence edge passes over one filled level for every 20 anions, which in oxides usually puts it 0.2 to 0.7 eV under the highest, and with nitrogen can put it further. Its conduction edge passes over up to as many empty levels that are spread over fewer than ten atoms.", "run_times": ["r²SCAN and HSE06 on the channel's crystal (8 atoms): 8 s on 16 vCPUs (Intel Xeon).", "melt, quench and vibrations of the glass with PET-MAD, 6 runs (123 atoms): 1,243 to 2,451 s each on 4 vCPUs (AMD EPYC, Intel Xeon).", "r²SCAN relaxation of the glass in the DFT code, 6 runs (123 atoms): 199 to 1,903 s each on 16 vCPUs (AMD EPYC, Intel Xeon).", "levels of the glass in the DFT code, once with HSE06 and twice with dielectric-dependent PBE0, 6 runs (123 atoms): 546 to 1,422 s each on 16 vCPUs (AMD EPYC, Intel Xeon).", "melt and quench of the insulator on the channel with PET-MAD, 10 runs (297 atoms): 758 to 3,439 s each on 16 vCPUs (AMD EPYC, Intel Xeon).", "r²SCAN relaxation of the stack in the DFT code, 10 runs (393 atoms): 201 to 845 s each on 16 vCPUs (AMD EPYC, Intel Xeon)."]}